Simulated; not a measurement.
{"formula": "CaCd2P2", "space_group": "P-3m1", "property": "band gap under pressure", "method": {"name": "r²SCAN, from cells of slightly less and more volume with the shape and atoms relaxed, at 0 K", "program": "dft", "known_error": "In our tests of r²SCAN on nine mostly stiff crystals without moments, the gap's dE/d ln V was on average 1.0 eV from the measured one and its dE/dP 7 meV per GPa, though a soft crystal's error per GPa can be many times that."}, "notes": ["The remaining notes are on the crystal's structure and ground state.", "The gap in r²SCAN is typically 20 to 30% too narrow, by our tests."], "structure": {"cell": {"a": 4.288, "c": 7.043}, "sites": [["Ca", "1a", 0, 0, 0], ["Cd", "2d", "1/3", "2/3", 0.3617], ["P", "2d", "1/3", "2/3", 0.7592]], "relaxed_in": "r²SCAN", "starting_structure": "a measured one from the Crystallography Open Database"}, "values": {"gap_slope_with_pressure_meV_per_GPa": 55.8, "gap_slope_with_log_volume_eV": -3.44, "least_direct_gap_slope_with_log_volume_eV": -3.44, "hydrostatic_bulk_modulus_GPa": 61.7}, "ground_state": {"method": "r²SCAN", "program": "dft", "energy_above_hull_meV_per_atom": 0, "band_gap_eV": 1.34, "magnetic_order": "none"}, "notes_on_the_results": {"notes": ["With 2% less and more volume (steps of 0.02 in ln V), and the shape and atoms relaxed, the pressure changes by +1.29 and −1.18 GPa, which is a bulk modulus of 61.7 GPa. Each 1% of volume changes a by 0.28% and c by 0.43%.", "The r²SCAN gap changes by +68 meV when squeezed and by −69 meV when stretched, so dE/d ln V is −3.44 eV and dE/dP is 55.8 meV per GPa.", "The gap stays direct, so the least direct gap has nearly the same slope."]}, "run_times": {"this_property": ["r²SCAN relaxation in a fixed cell, 5 runs (5 atoms, 450 k-points): from 9 s (1 step) to 15 s (4 steps) on 4 vCPUs (AMD EPYC), summing to 58 s.", "r²SCAN single point with band energies, 3 runs (5 atoms, 108 k-points, bands at 46 k-points): 7 to 8 s each on 4 vCPUs (AMD EPYC), summing to 22 s.", "Together these used 5.3 vCPU-minutes."]}}